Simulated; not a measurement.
{"formula": "ScAlO3", "space_group": "P2_1/m", "property": "Bader charges", "method": {"name": "r²SCAN, with Bader's analysis of the density", "program": "our DFT code", "known_error": "In our tests on over 100 crystals, our DFT code's and VASP's mean charges of an element differed by 0.01 e in the median, and by about 0.3 e at most, in perchlorates, where our DFT code's match a calculation with all the electrons."}, "notes": ["Sites are numbered by element in the order of the structure's list, and are given only where an element's atoms differ by 0.05 e or more.", "A Bader charge is not an oxidation state: in a salt it's usually smaller, and in an alloy it also counts how the atoms share the space.", "Our own script averages the atoms' charges, and gives any maximum of the density on a bond between two like atoms of a non-metal or metalloid to those atoms.", "The remaining notes are on the crystal's structure and ground state.", "The gap in r²SCAN is typically 20 to 30% too narrow, by our tests."], "structure": {"cell": {"a": 5.157, "b": 3.236, "c": 7.434, "beta": 107.38}, "sites": [["Sc", "2e", 0.0477, 0.25, 0.3257], ["Al", "2e", 0.475, 0.25, 0.8347], ["O", "2e", 0.1943, 0.25, 0.6122], ["O", "2e", 0.6507, 0.25, 0.1063], ["O", "2e", 0.7651, 0.25, 0.7575]], "relaxed_in": "r²SCAN", "starting_structure": "a calculated one from the Alexandria database"}, "values": {"mean_charges_e": {"Sc": 2.11, "Al": 2.58, "O": -1.56}, "charges_of_unlike_sites_e": {"O1": -1.49, "O2": -1.68, "O3": -1.53}, "mean_basin_volumes_Å3": {"Sc": 8.7, "Al": 3.4, "O": 15.7}}, "ground_state": {"method": "r²SCAN", "program": "our DFT code", "energy_above_hull_meV_per_atom": 31, "magnetic_order": "none"}, "notes_on_the_results": {"notes": ["The remaining notes are on the crystal's structure and ground state.", "Another structure of this formula, a measured one (COD 1544886) in space group Pnma, lies 17 meV per atom below the crystal."]}, "run_times": {"this_property": ["Our DFT code, r²SCAN single point with Bader charges (10 atoms, 324 k-points): 13 s on 4 vCPUs (AMD EPYC)."]}}